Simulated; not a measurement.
{"formula": "MnTe2", "space_group": "Pa-3", "property": "relaxed structure and ground state", "method": {"name": "PBE", "program": "VASP 6.6.1", "in_general": "The crystal is relaxed with density functional theory in VASP, a plane-wave PAW code, using PBE, a GGA functional, with spin. DFT starts from a learned potential's guess (PET-MAD or PET-OMat) where that lies near the starting structure, and from the starting structure too where the guess goes far. A few collinear magnetic orders are tried wherever a moment survives, and the relaxation keeps the starting symmetry unless such an order lowers it. All this is at 0 K, for perfectly ordered crystals, without zero-point energy, spin–orbit coupling, a Hubbard U or long-range dispersion forces. VASP gives the energies, forces and stresses, and our own optimiser moves the atoms and the cell, with the stress corrected for the finite cutoff.", "caveats": ["The ground state's runs didn't search the filling of the open d or f shell, so a state of lower energy, perhaps with a gap, may have been missed."]}, "structure": {"cell": {"a": 6.614}, "sites": [["Mn", "4a", 0, 0, 0], ["Te", "8c", 0.3672, 0.3672, 0.3672]], "relaxed_in": "PBE", "starting_structure": "a measured one from the Crystallography Open Database", "before_relaxation": {"space_group": "Pa-3", "cell": {"a": 6.943}, "sites": [["Mn", "4a", 0, 0, 0], ["Te", "8c", 0.386, 0.386, 0.386]]}}, "values": {"volume_Å3_per_atom": 24.11, "density_g_per_cm3": 7.12, "formation_energy_eV_per_atom": -0.107, "band_gap_eV": 0.0, "magnetic_order": "antiferromagnetic", "net_spin_moment_μB_per_formula_unit": 0.0, "largest_atomic_spin_moment_μB": 3.19}, "measured": ["Measured at an unlisted temperature: a = 6.943 Å (Elliott, Journal of the American Chemical Society, 1937; COD 1011352). Cells that old were often given in kX units, and so may be 0.2% too short. The relaxed volume is 13.6% smaller. In the measured cell, the relaxed fractional coordinates put every atom within 0.23 Å of its measured place. One Te atom's nearest Te in the measured crystal lies at 2.74 Å, and in the relaxed one those two lie 3.04 Å apart. Either the calculation or the measurement may be at fault, since published coordinates are often much less sure than the cell."], "notes_on_the_results": {"notes": ["Relaxed MnTe₂: space group Pa-3, 12 atoms in the primitive cell, 24.11 Å³ per atom, 7.12 g/cm³", "Neighbours: Mn has 6 Te at 2.73 Å [MnTe₆ octahedron, angles 84 to 96°]. Te has 3 Mn at 2.73 Å and 1 Te at 3.04 Å.", "DFT ends in this structure both from the starting structure and from a learned potential's guess.", "Formation energy: −0.107 eV per atom, from α-Mn (space group I-43m, taken as ferrimagnetic, unlike the real metal) and trigonal Te (space group P3_121).", "Magnetism: antiferromagnetic, with no net moment. Spins are opposed in 2/3 of the Mn–Mn pairs at 4.68 Å and in 1/3 at 6.61 Å. The moments within atomic spheres, whose radii are about 0.4 of each atom's shortest bond and so grow with it, are Mn ±3.19, Te ±0.03 μB.", "This is the lowest state found from 18 collinear starts. On one structure close to the final one, rougher runs with fewer k-points give the states these energies in meV per Mn, by the share of Mn–Mn pairs that are opposed: this order (2/3 at 4.68 Å and 1/3 at 6.61 Å), −37; 2/3 at 4.68 Å and none at 6.61 Å, −19.2; parallel, 0; half at 4.68 Å and all at 6.61 Å, +11.9. With each relaxed and with the full k-points, this state lies 11.9 meV per Mn below parallel spins. The list leaves out further states, from +18.5 up.", "This order strains the crystal by up to 0.2% and shifts atoms by up to 0.02 Å, which is averaged out in the structure above. Before that averaging, Mn has 6 Te at 2.71 to 2.74 Å.", "Band gap (PBE): none, so it is a metal. The density of states at the Fermi level, averaged over about 0.1 eV, is 0.87 per eV per atom."]}, "run_times": {"this_calculation": ["VASP, PBE single point, 27 runs (12 atoms): from 27 s (5×5×5 k-mesh, light settings) to 5.8 min (256 k-points, spin-polarised) on 16 vCPUs, summing to 54 min.", "VASP, PBE single point, 20 runs (24 atoms, spin-polarised): from 2.8 min (4×4×4 k-mesh, light settings) to 22 min (64 k-points, light settings) on 32 vCPUs, summing to 2.2 h.", "The learned potential PET-OMat, finite-difference Hessian to precondition DFT's relaxation, 12 runs: from 9 s (12 atoms) to 13 s (24 atoms) on 4 vCPUs (AMD EPYC), summing to 2.2 min.", "VASP, PBE relaxation, 8 runs (12 atoms, spin-polarised): from 2.9 min (5×5×5 k-mesh, 4 steps) to 12 min (5×5×5 k-mesh, 6 steps) on 16 vCPUs, summing to 61 min.", "VASP, PBE relaxation, 4 runs (24 atoms, spin-polarised): from 16 min (48 k-points, 5 steps) to 30 min (48 k-points, 9 steps) on 32 vCPUs, summing to 87 min.", "VASP, PBE single point with band energies (24 atoms, 72 k-points, bands at 72 k-points, spin-polarised): 31 min on 32 vCPUs (AMD EPYC).", "Together these used 165 vCPU-hours."]}}